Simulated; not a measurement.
{"property": "capture of carriers at a defect's level", "host": "Hf₀.₅Zr₀.₅O₂ in hafnia's polar orthorhombic form, with Hf and Zr in alternate (001) planes", "formula": "HfZrO4", "space_group": "Pc", "defect": "C on a site of O next to Mg on a site of Hf", "symbol": "C_O–Mg_Hf", "level": "(+1/0)", "lies_on": "site 2 of O's 4 kinds (2 Hf and 1 Zr at a mean 2.11 Å in the crystal)", "method": "Every value is calculated by DFT, and not measured, in our plane-wave PAW DFT code. Each is under its method's name: the screened hybrid HSE06; DD-r²SCAN, which is r²SCAN with a share of 1/ε∞ = 0.205 of unscreened exact exchange; the middle-range hybrid HISS; or plain r²SCAN, whose gap is too narrow. The cell has 144 sites, on r²SCAN's lattice, with one mean-value k-point and smooth cutoffs centred on 510 eV (HSE06 and HISS) and 540 eV (DD-r²SCAN and r²SCAN). Each charge's start came from a search of many sites, shapes and spins in r²SCAN and HSE06, on an earlier build. HSE06 relaxed those starts. To find two states that a downhill path joins, one charge's structure is then given the other charge and relaxed. Each method relaxed both states at those spins, and followed each along the line through the minima, with closed shells kept unpolarised. Lower electronic states were searched for at both minima's structures, and not at the other points. The points take a looser SCF tolerance than the default, which moved a test's energy by under 0.2 meV. Where the carrier leaves its orbital on the defect, the difference of the two curves is extended as a straight line. Levels have Kumagai and Oba's correction (Phys. Rev. B 89, 195205), and count from that method's own band edges. The ions beyond the cell are added, as a second vibration that a point charge displaces, to the relaxation energies, Huang–Rhys factors, light, barriers and cross-sections. Cross-sections follow Alkauskas, Yan and Van de Walle (Phys. Rev. B 90, 075202), on each method's anharmonic curves. All take HSE06's electron–phonon coupling with the bands within 26 meV of the edge, uncorrected for the cell's charge, and a point charge's Sommerfeld factor at HSE06's harmonic mean mass. That analysis is by our own code. There is no spin–orbit coupling, dispersion term, vibrational entropy or narrowing of the gap by vibrations.", "lab_check": {"result": "This kind missed most of the marks that were set before it was compared with measurements. Only its levels passed. The figures are HSE06's, mostly for Si, Ge and GaN, and no gate oxide or silicon nitride was checked.", "levels": "Passed in HSE06 and DD-r²SCAN, and missed in the other two. 55 of 57 were found, and missed by 0.13 eV on average (10% of the gap), and by up to 0.67. DD-r²SCAN's missed by 0.13, HISS's by 0.18 and r²SCAN's by 0.28. Differences within a host missed by 0.14 eV, which is 90% of their mean size, though those over 0.2 eV had the right sign in 93% of pairs. The only three in oxides (Ga₂O₃ and ZnO) were all about 0.4 eV too shallow (34 to 71% of their depth). HSE06's gaps of GaN and AlN are 8% too narrow, and the other hybrids' 5 to 16% too wide. Oxides' gaps may be further off.", "relaxation_energies": "Missed. 20 were too large by 0.17 eV on average (53% of the measured mean), as an offset and not a factor, and the other hybrids' were larger still. In GaN about 0.07 eV of that comes from how the measured ones are defined. Changes within a host were good to 28%, and those over 0.1 eV had the right sign in 96% of pairs. Ten phonon energies were 37% too low, largely as they leave out the ions beyond the cell.", "light": "Missed. All 16 energies were too low, by 0.45 eV on average (17%; DD-r²SCAN's missed by 12% and HISS's by 11%) and by up to 1.3 in ZnO, though changes over 0.2 eV within a host all had the right sign. Ten widths in GaN were within 11% on average, but their order was unreliable.", "cross_sections": "Missed badly. 30 of 44 got a value. The 16 that release under three times their relaxation energy were off by a median factor of 10, and by up to 10⁵. The other 14 were off by a median factor of about 6,000, and by up to 10¹⁰ or more, nearly all too low, as were all 7 at attractive centres.", "barriers": "Missed. The cross-sections' own had a value for only 11, which missed by 0.02 eV on average, or as much as their size. Of the 16 classical barriers on the curves, 8 were under 0.1 eV, and the rest were 0.12 to 2.3 eV. So a high barrier or a small cross-section here doesn't show that the real capture is slow."}, "known_error": "A random sample, of 69 levels of 25 defects, was repeated in HSE06 in a cell about twice as large, at one k-point. In gaps over 2 eV the levels moved by 0.3% of the gap on average, the relaxation energies by 1.5% of their mean and the barriers by 5% of theirs. In narrower gaps those were 1.3%, 7% and 27%, the last mostly in a few cases. Cross-sections typically moved under twofold, but at worst by over 10⁵ (in Ge). By the later, fuller set of those repeats, about one in nine distances between the minima, and one in seven Huang–Rhys factors, moved by 10% or more. Searching 26 crossings in all coordinates changed their barriers by about 20% of their mean, and lowered 5 by over 0.1 eV. In a small cell, VASP's HSE06 repeated 172 sums of the two relaxation energies to 0.3% of their mean in the wider gaps, and to 0.5% in the narrower. In one more it ended in another electronic state, and was 55% higher. A barrier that rests on an extended curve is rough. Searching 61 defects again, with three times the random moves, found a lower state at 7 of their 183 stable charges (4%).", "definitions": "Q is the mass-weighted distance along the straight line from the higher charge's minimum (x = 0) to the lower's (x = 1). A charge's relaxation energy is its energy at the other's structure above its own minimum. Its phonon energy is from the cell's curvature along Q about that minimum, and its Huang–Rhys factor counts the phonons in its relaxation. A barrier on the curves is the least classical energy at which the two states meet, with the carrier at its band's edge. Tunnelling or a crossing off the line can make a real activation energy far lower, and a repulsive centre's field adds to it. Marcus's is (released − λ)²/4λ, for the mean relaxation energy λ, where the two are within twofold. A capture is inverted if it releases more than the final charge's relaxation energy. Light's energies are vertical ones, between the level and that band's edge. They're given where they lie in the gap and both charges keep the carrier on the defect, and don't show that it glows. A width is at half height, for a Gaussian. It takes one vibration along the line for all those in the cell, and so is narrower than they would give wherever soft and stiff ones both take part. A cross-section is for direct capture by many phonons alone, into one final structure, and is the coefficient over √(3kT/m), with the density-of-states mass. It leaves out capture through excited or hydrogen-like states, other vibrations, Auger capture and light, so a real one can be far larger. The carrier is taken to be in its band, though many oxides trap holes by themselves. A host's atom between the sites, with an empty site beside it, has sometimes just swung aside by about 1 Å, with its bonds whole. A small v is a vacancy.", "notes_with_values_in_HSE06_unless_they_name_another_method": ["In this host HSE06 traps a hole with no defect, about 0.35 eV from its band's edge. So a defect binds one only by as much as its level is deeper than that.", "Some of these results are doubtful; see the notes after them."], "band_gap_eV": {"HSE06": 5.62, "DD-r²SCAN": 6.33, "HISS": 6.49, "r²SCAN": 4.47}, "level_above_valence_band_eV": {"HSE06": 2.97, "DD-r²SCAN": 3.23, "HISS": 3.48, "r²SCAN": 2.18}, "distance_between_the_minima_u½Å": {"HSE06": 2.75, "DD-r²SCAN": 2.66, "HISS": 2.56, "r²SCAN": 2.82}, "longest_move_of_an_atom_Å": {"HSE06": 0.33, "DD-r²SCAN": 0.3, "HISS": 0.24, "r²SCAN": 0.36}, "part_of_each_relaxation_energy_from_ions_beyond_the_cell_eV": 0.29, "states": [{"charge": 1, "net_spin_μB": 1, "structure_in_HSE06": "One Mg lies 0.46 Å from a 7-fold site of Hf, with 6 O at 1.91 to 2.27 Å and 1 C at 2.50 Å. One C lies 0.89 Å from a 3-fold site of O, with 1 O at 1.23 Å, 1 Hf at 2.29 Å, 1 Mg at 2.50 Å and 2 Zr at 2.66 to 2.79 Å. Those two atoms are 2.50 Å apart. Of the host's other atoms, these have drawn apart: Hf–O from 2.14 to 3.04 Å.", "relaxation_energy_eV": {"HSE06": 1.37, "DD-r²SCAN": 1.41, "HISS": 1.48, "r²SCAN": 1.28}, "phonon_energy_meV": {"HSE06": 35, "DD-r²SCAN": 37, "HISS": 39, "r²SCAN": 33}, "Huang_Rhys_factor": {"HSE06": 34.0, "DD-r²SCAN": 34.0, "HISS": 34.0, "r²SCAN": 33.0}}, {"charge": 0, "net_spin_μB": 2, "structure_in_HSE06": "One Mg lies 0.40 Å from a 7-fold site of Hf, with 6 O at 1.94 to 2.30 Å and 1 C at 2.32 Å. One C lies 0.59 Å from a 3-fold site of O, with 1 O at 1.30 Å, 1 Hf at 2.27 Å, 1 Mg at 2.32 Å and 2 Zr at 2.49 to 2.75 Å. Those two atoms are 2.32 Å apart. Of the host's other atoms, these have drawn apart: Hf–O from 2.14 to 3.14 Å.", "relaxation_energy_eV": {"HSE06": 1.69, "DD-r²SCAN": 1.67, "HISS": 1.63, "r²SCAN": 1.66}, "phonon_energy_meV": {"HSE06": 41, "DD-r²SCAN": 41, "HISS": 42, "r²SCAN": 39}, "Huang_Rhys_factor": {"HSE06": 38.0, "DD-r²SCAN": 37.0, "HISS": 35.0, "r²SCAN": 38.0}}], "electron_capture": {"reaction": "C_O–Mg_Hf(+1) + e⁻ → C_O–Mg_Hf(0)", "centre": "attractive", "energy_released_eV": {"HSE06": 2.65, "DD-r²SCAN": 3.1, "HISS": 3.02, "r²SCAN": 2.29}, "barrier_rests_on_an_extended_curve_in": "HSE06, DD-r²SCAN, HISS and r²SCAN", "barrier_on_the_curves_eV": {"r²SCAN": 0.06}, "Marcus's_barrier_eV": {"HSE06": 0.2, "DD-r²SCAN": 0.39, "HISS": 0.34, "r²SCAN": 0.12}, "emitted_light_eV": {"HSE06": 0.96, "DD-r²SCAN": 1.43, "HISS": 1.39, "r²SCAN": 0.63}, "its_width_at_0_K_eV": {"HSE06": 0.65, "DD-r²SCAN": 0.66, "HISS": 0.66}, "absorbed_light_that_frees_the_carrier_eV": {"HSE06": 4.01, "DD-r²SCAN": 4.51, "HISS": 4.49, "r²SCAN": 3.57}, "doubts_on_the_cross_section": "With the coupling at C_O–Mg_Hf(+1) instead, HSE06 gives 1.4e-16 cm². An attractive centre often captures much faster through its hydrogen-like states.", "direct_multiphonon_cross_section_at_300_K_cm²": {"HSE06": 1.6e-15, "DD-r²SCAN": 1.4e-17, "HISS": 2.3e-17, "r²SCAN": 1e-14}, "its_range_among_the_hybrids_in_decades": 2.1, "in_HSE06": {"coupling_eV_per_u½Å": 0.017, "coupling_taken_at": "C_O–Mg_Hf(0)", "Sommerfeld_factor_at_300_K": 9.2, "coefficient_at_300_K_cm³_per_s": 1.4e-08, "cross_section_cm²": {"150 K": 1.1e-15, "450 K": 2.2e-15}, "its_activation_energy_near_300_K_eV": 0.02}}, "hole_capture": {"reaction": "C_O–Mg_Hf(0) + h⁺ → C_O–Mg_Hf(+1)", "centre": "neutral", "energy_released_eV": {"HSE06": 2.97, "DD-r²SCAN": 3.23, "HISS": 3.48, "r²SCAN": 2.18}, "Marcus's_barrier_eV": {"HSE06": 0.34, "DD-r²SCAN": 0.46, "HISS": 0.6, "r²SCAN": 0.09}, "emitted_light_eV": {"HSE06": 1.6, "DD-r²SCAN": 1.82, "HISS": 2.0, "r²SCAN": 0.9}, "its_width_at_0_K_eV": {"HSE06": 0.55, "DD-r²SCAN": 0.57, "HISS": 0.61, "r²SCAN": 0.52}, "absorbed_light_that_frees_the_carrier_eV": {"HSE06": 4.66, "DD-r²SCAN": 4.91, "HISS": 5.11, "r²SCAN": 3.83}, "direct_multiphonon_cross_section_at_300_K_cm²": {"HSE06": 8.8e-21, "DD-r²SCAN": 6e-22, "HISS": 1.6e-22, "r²SCAN": 5e-17}, "its_range_among_the_hybrids_in_decades": 1.7, "in_HSE06": {"coupling_eV_per_u½Å": 0.02, "coupling_taken_at": "C_O–Mg_Hf(+1)", "Sommerfeld_factor_at_300_K": 1.0, "coefficient_at_300_K_cm³_per_s": 6.5e-14, "cross_section_cm²": {"150 K": 2e-21, "450 K": 5.6e-20}, "its_activation_energy_near_300_K_eV": 0.1}}, "agreement_between_methods": {"the_level_lies": {"in the gap's upper half": "HSE06, DD-r²SCAN and HISS", "in the gap's lower half": "r²SCAN"}, "the_lower_barrier_on_the_curves_is": {"the electron's": "HSE06, DD-r²SCAN, HISS and r²SCAN"}, "the_electron's_capture_is": {"inverted": "HSE06, DD-r²SCAN, HISS and r²SCAN"}, "the_hole's_capture_is": {"inverted": "HSE06, DD-r²SCAN, HISS and r²SCAN"}, "range_of_λ_among_the_hybrids_as_percent_of_its_mean": 2}, "atoms_in_HSE06": {"orbital_that_takes_the_carrier": "By Löwdin's projections at x = 0.5 and one k-point, which can make like atoms differ, it has 54% on C1 (mostly p), 13% on O1 (mostly p) and 6% on O5 (mostly p), and 1% on the half of the atoms that is furthest from the defect.", "bonds_and_near_distances_that_change_most_Å_from_+1_to_0": ["Zr2–C1 2.789 → 2.487", "Mg1–C1 2.499 → 2.315", "Zr1–O1 2.391 → 2.257", "Hf2–O5 2.218 → 2.095", "Zr3–O5 2.295 → 2.192", "Zr1–C1 2.658 → 2.753"], "columns": "atom | place at x = 0, in Å from the defect's middle | move to x = 1, in Å | moments at x = 0 and 1, in μB | Bader charges likewise", "nearest_atoms": ["Mg1 | -0.58 -0.99 0.49 | 0.04 0.05 -0.03 | 0.01 0.05 | 1.76 1.76", "C1 | 0.58 0.99 -0.49 | 0.17 -0.28 -0.03 | 0.46 0.95 | 0.51 -0.07", "O1 | -0.64 0.84 -0.46 | 0.09 -0.01 -0.07 | 0.20 0.34 | -1.36 -1.33", "O2 | -1.95 -1.67 1.63 | 0.02 0.03 -0.03 | 0.00 0.00 | -1.43 -1.42", "O3 | 0.76 -2.04 1.61 | 0.01 0.01 -0.01 | 0.00 0.01 | -1.42 -1.43", "O4 | 0.63 -1.81 -0.98 | -0.01 -0.16 -0.03 | 0.00 0.04 | -1.44 -1.43", "O5 | 0.61 3.01 -1.00 | -0.06 0.19 -0.02 | 0.01 0.04 | -1.32 -1.38", "O6 | -2.11 -1.63 -0.98 | 0.00 -0.02 -0.02 | 0.00 0.00 | -1.40 -1.40", "O7 | 0.06 0.38 2.18 | -0.02 0.00 0.07 | 0.01 0.02 | -1.36 -1.35", "Hf1 | 2.29 2.25 0.37 | -0.06 -0.04 -0.05 | 0.09 0.18 | 2.70 2.69", "Zr1 | -0.78 2.15 -2.46 | 0.06 -0.02 0.09 | 0.03 0.07 | 2.71 2.72", "O8 | 0.09 0.43 -3.08 | 0.01 0.00 -0.03 | 0.02 0.02 | -1.35 -1.35", "Zr2 | 1.83 -0.64 -2.37 | -0.03 0.00 0.04 | 0.07 0.14 | 2.70 2.69", "Hf2 | -0.47 4.44 0.30 | -0.01 0.02 0.00 | 0.00 0.01 | 2.78 2.77", "Zr3 | 1.84 4.47 -2.27 | -0.02 0.02 0.02 | 0.00 0.00 | 2.74 2.74"]}, "curves_in_HSE06": {"columns": "x | Q in u½Å | the cell's energy in eV above its own minimum, of C_O–Mg_Hf(+1) | of C_O–Mg_Hf(0). Brackets mark a point that the curve leaves out, as one charge's electrons are changing their state there or before it, and a dash one that wasn't obtained.", "points": ["-1.49 | -4.10 | 2.626 | –", "-1.11 | -3.05 | 1.411 | –", "-0.73 | -2.02 | 0.606 | (3.108)", "-0.36 | -0.99 | 0.143 | (2.362)", "0.00 | 0.00 | 0.000 | 1.403", "0.25 | 0.69 | 0.068 | 0.812", "0.50 | 1.38 | 0.272 | 0.367", "0.75 | 2.07 | 0.609 | 0.093", "1.00 | 2.75 | 1.081 | 0.000", "1.31 | 3.60 | 1.848 | 0.143", "1.63 | 4.49 | 2.875 | 0.601", "1.96 | 5.40 | 4.144 | 1.400", "2.31 | 6.36 | (5.593) | 2.599"]}, "host_crystal": {"primitive_cell_Å": ["0.0000 5.0511 0.0000", "-0.0077 0.0000 5.0781", "5.2654 0.0000 -0.0080"], "supercell_matrix": [[-2, 1, -1], [1, -2, -1], [-1, -2, 1]], "nearest_image_Å": 12.5, "means_over_directions_in_r²SCAN": {"optical_permittivity": 4.88, "static_permittivity": 23.6, "mean_longitudinal_optical_phonon_meV": 83}, "masses_of_one_band_and_valley_in_HSE06": {"electron": {"density_of_states": 1.8, "harmonic_mean": 1.8}, "hole": {"density_of_states": 2.5, "harmonic_mean": 1.7}}}, "notes_on_the_results": {"notes_with_values_in_HSE06_unless_they_name_another_method": ["This C_O–Mg_Hf(+1) lies 0.72 eV above the lowest that was found at that charge, and so is metastable. The level between the two charges' lowest states is at 3.69 eV from the valence band's edge.", "C_O–Mg_Hf(+1) is never the lowest charge (a negative U), by at least 0.00 eV: +2 and -1 are equal at 3.65 eV from the valence band's edge.", "C_O–Mg_Hf(0) is never the lowest charge (a negative U), by at least 0.04 eV: +2 and -1 are equal at 3.65 eV from the valence band's edge."]}, "run_times": ["HSE06 relaxation and search for lower electronic states in our DFT code, 4 runs (144 atoms): 28 to 104 s each on one H100.", "HSE06 in our DFT code: both charges' relaxations, the points of both curves, and the searches for lower electronic states (144 atoms): 297 s on one H100.", "HSE06 relaxation of the perfect supercell, and band edges in the primitive cell, in our DFT code (144 atoms): 24 s on one H200.", "HSE06 electron–phonon couplings with the band edges in our DFT code (144 atoms): 188 s on one H100.", "DD-r²SCAN in our DFT code: both charges' relaxations, the points of both curves, and the searches for lower electronic states (144 atoms): 396 s on one H100.", "DD-r²SCAN relaxation of the perfect supercell, and band edges in the primitive cell, in our DFT code (144 atoms): 24 s on one H200.", "HISS in our DFT code: both charges' relaxations, the points of both curves, and the searches for lower electronic states (144 atoms): 405 s on one H100.", "HISS relaxation of the perfect supercell, and band edges in the primitive cell, in our DFT code (144 atoms): 34 s on one H200.", "r²SCAN in our DFT code: both charges' relaxations, the points of both curves, and the searches for lower electronic states (144 atoms): 1,815 s on 32 vCPUs (AMD EPYC 9755).", "r²SCAN relaxation of the perfect supercell, and band edges in the primitive cell, in our DFT code (144 atoms): 17 s on 32 vCPUs (AMD EPYC)."]}